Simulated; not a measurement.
{"formula": "La6TaO12", "space_group": "R-3", "property": "relaxed structure and formation energy", "method": {"name": "r²SCAN", "program": "dft", "known_error": "On oxides and halides in our tests, it missed measured formation enthalpies by 0.07 eV per atom and volumes by 1% on average."}, "notes": ["A learned potential took the relaxation's first steps, and DFT finished it. No distortion of lower symmetry was looked for, except any that an order of spins or orbitals brings, so the crystal may be unstable against one.", "The values with spin–orbit coupling rest on a further run, with no atom moved and the spins started along c. All the others leave it out.", "The hull is built from a list of measured and predicted phases of these elements, in the same method. Most of those were relaxed by a learned potential and then loosely by DFT, which in a few left the potential's cell as it was.", "In our tests the cohesive energies of 22 transition metals missed by 0.4 eV per atom on average, and a compound carries its elements' errors in proportion.", "The states at the Fermi level are averaged over about 0.1 eV.", "A label such as O1 counts that element's sites, in the structure's order.", "The formation energy is relative to double hcp La, bcc Ta and O₂ molecules.", "Our list of phases has no other structure of this formula, so none was compared.", "Without a U, r²SCAN can turn an insulating oxide or halide with moments into a metal.", "r²SCAN can give a metal moments that are too large, or that the real one lacks, and can choose the wrong order."], "structure": {"cell": {"a": 10.331, "c": 9.914}, "sites": [["La", "18f", 0.0526, 0.2601, 0.6536], ["Ta", "3a", 0, 0, 0], ["O", "18f", 0.039, 0.2275, 0.404], ["O", "18f", 0.0408, 0.1833, 0.8934]], "relaxed_in": "r²SCAN", "before_relaxation": {"source": "a calculated one from the Alexandria database", "space_group": "R-3", "cell": {"a": 10.365, "c": 9.947}, "sites": [["La", "18f", 0.0517, 0.2596, 0.6532], ["Ta", "3a", 0, 0, 0], ["O", "18f", 0.0383, 0.2273, 0.404], ["O", "18f", 0.0398, 0.1838, 0.893]]}}, "values": {"formation_energy_eV_per_atom": -3.527, "energy_above_hull_meV_per_atom": 50, "cohesive_energy_eV_per_atom": 6.98, "band_gap_eV": 0.0, "states_at_fermi_level_per_eV_per_atom": 0.52, "unenhanced_sommerfeld_coefficient_mJ_per_K2_per_mol_of_atoms": 1.23, "density_g_per_cm3": 6.56, "volume_Å3_per_atom": 16.07, "magnetic_order": "ferromagnetic", "kind_of_order_is_decided_in_this_method": true, "net_moment_μB_per_formula_unit": 1.0, "formation_energy_with_spin_orbit_eV_per_atom": -3.527, "band_gap_with_spin_orbit_eV": 0.0, "states_at_fermi_level_with_spin_orbit_per_eV_per_atom": 0.53, "dimensions_of_bonding": 3, "is_polar": false, "nearest_neighbours_Å": {"Ta–O": 2.02, "La–O": 2.34}, "neighbours": {"La": "7 O at 2.34 to 2.67 Å", "Ta": "6 O at 2.02 Å [TaO₆ octahedron, angles 85 to 95°]", "O1": "4 La at 2.34 to 2.49 Å", "O2": "1 Ta at 2.02 Å and 3 La (1 at 2.49, 1 at 2.56 and 1 at 2.67 Å)"}, "shortest_distances_of_other_pairs_Å": {"La–Ta": 3.73, "La–La": 3.73}, "lowest_mixture_of_other_formulas": [{"formula": "La3TaO7", "space_group": "Cmcm", "share_of_atoms": 0.579, "formation_energy_eV_per_atom": -3.646, "structure_is_from": "the Materials Project"}, {"formula": "La2O3", "space_group": "P-3m1", "share_of_atoms": 0.263, "formation_energy_eV_per_atom": -3.683, "structure_is_from": "the Materials Project"}, {"formula": "La2O2(O2)", "space_group": "C2/m", "share_of_atoms": 0.158, "formation_energy_eV_per_atom": -3.141, "structure_is_by_analogy": true}], "energy_above_that_mixture_meV_per_atom": 50}, "notes_on_the_results": {"notes": ["The relaxed crystal is itself among the listed phases, one from Alexandria.", "Its Fermi level lies less than 0.1 eV below a gap of about 4.3 eV, with 1 hole between them for every 19 atoms."]}, "run_times": {"relaxation_and_ground_state": ["r²SCAN single point, 2 runs (19 atoms): 10 s (100 k-points, light settings) and 53 s (54 k-points, spin-polarised) on 4 vCPUs (Intel Xeon).", "r²SCAN single point, 8 runs: from 11 s to 2.8 min (both of those: 19 atoms, 100 k-points, spin-polarised, light settings) on 16 vCPUs, summing to 6.1 min.", "r²SCAN relaxation, 2 runs (19 atoms, 162 k-points, 6 steps): 35 s and 2.4 min (spin-polarised) on 16 vCPUs (AMD EPYC).", "r²SCAN single point with band energies, 2 runs (19 atoms, 320 k-points, spin-polarised): 60 s (bands at 22 k-points) and 92 s (bands at 138 k-points) on 16 vCPUs (Intel Xeon).", "r²SCAN single point with density of states (19 atoms, 81 k-points, 648-point k-mesh for the density of states, spin-polarised): 23 s on 16 vCPUs (AMD EPYC).", "r²SCAN+SOC single point with density of states (19 atoms, 81 k-points, 648-point k-mesh for the density of states): 3.0 min on 16 vCPUs (AMD EPYC).", "Together these used 4.0 vCPU-hours."]}}